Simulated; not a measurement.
{"formula": "Gd0.5Sc0.5AlO3", "space_group": "Pnma", "property": "random alloy", "of": {"alloy": "Gd1-xScxAlO3", "x": 0.5}, "method": {"name": "r²SCAN on a special quasirandom cell of 80 atoms, at 0 K and without the entropy of mixing; the gap is HSE06's without spin–orbit coupling, from that cell's highest filled level to its lowest empty one", "program": "The DFT code, and icet 4.0 for the arrangement"}, "notes": ["The gap is that of one small arrangement, whose outermost levels may lie on a few atoms, so it can differ in a larger cell.", "r²SCAN can choose the wrong magnetic order for an end member, or give one to a crystal that really has none.", "Our list of phases has no other structure of this formula, so none was compared."], "structure": {"cell": {"a": 5.297, "b": 7.329, "c": 5.096}, "sites": [[{"Gd": 0.5, "Sc": 0.5}, "4c", 0.0579, 0.25, 0.4834], ["Al", "4a", 0, 0, 0], ["O", "4c", 0.4697, 0.25, 0.5989], ["O", "8d", 0.2035, 0.5519, 0.7028]], "relaxed_in": "r²SCAN", "starting_structure": "one between the relaxed GdAlO3 and ScAlO3, both begun in the structure of GdAlO3, which is a measured one from the Crystallography Open Database"}, "values": {"band_gap_eV": 6.43, "mixing_energy_meV_per_atom": 32.6, "interaction_parameter_eV_per_shared_site": 0.651, "formation_energy_eV_per_atom": -3.541, "net_spin_moment_μB_per_atom": 0.0, "mean_sizes_of_spin_moments_in_atomic_spheres_μB": {"Gd": 6.84}, "density_g_per_cm3": 5.91, "volume_Å3_per_atom": 9.89, "volume_above_vegards_law_percent": 0.8}, "ground_state": {"method": "r²SCAN", "program": "dft", "energy_above_hull_meV_per_atom": 48}, "notes_on_the_results": {"notes": ["Among measured and predicted phases the hull is of Gd3Sc2Al3O12 (Ia-3d), Al2O3 (R-3c) and Sc3AlO6 (R-3), and lies 15 meV per atom below the end members in this structure, from which the mixing energy is taken.", "The cell's spins were started in the antiferromagnetic order that was found for GdAlO3. No other start was tried, so a lower state may exist, and a real alloy's spins may be disordered. The mixing energy is taken from each end member's own lowest state, which for ScAlO3 has no moments.", "The structure is the supercell's average, in GdAlO3's symmetry, and the atoms lie up to 0.13 Å from its sites. A learned potential took the relaxation's first steps, and DFT finished it.", "The formation energy is relative to ferromagnetic hcp Gd, hcp Sc (ferromagnetic in r²SCAN, unlike the real metal; the moments lower it by about 40 meV per atom), fcc Al and O₂ molecules."], "on_the_method": {"known_error": "In our tests on 19 crystals other than halides to which it gave over 6 eV, HSE06 missed the measured gap, mostly an edge of absorption, by 0.65 eV on average, and was usually too narrow."}}, "run_times": {"this_property": ["r²SCAN single point, 14 runs (20 atoms): from 13 s (54 k-points, spin-polarised, light settings) to 69 s (200 k-points, spin-polarised) on 4 vCPUs, summing to 4.8 min.", "r²SCAN single point, 10 runs (spin-polarised): from 7 s (40 atoms, 3×3×3 k-mesh, light settings) to 2.8 min (80 atoms, 48 k-points) on 16 vCPUs (AMD EPYC), summing to 4.3 min.", "r²SCAN relaxation, 3 runs: from 8 s (20 atoms, 54 k-points, spin-polarised, 6 steps) to 3.6 min (80 atoms, 3×3×3 k-mesh, spin-polarised, 5 steps) on 16 vCPUs (AMD EPYC), summing to 3.9 min.", "r²SCAN relaxation (20 atoms, 36 k-points, 5 steps): 14 s on 4 vCPUs (AMD EPYC).", "r²SCAN single point with band energies, 4 runs: from 8 s (20 atoms, 72 k-points, bands at 91 k-points) to 4.7 min (80 atoms, 48 k-points, bands at 38 k-points, spin-polarised) on 16 vCPUs (AMD EPYC), summing to 8.8 min.", "r²SCAN single point with band energies, 3 runs (20 atoms): from 13 s (72 k-points, bands at 30 k-points) to 2.5 min (200 k-points, bands at 18 k-points, spin-polarised) on 4 vCPUs, summing to 4.4 min.", "The learned potential PET-MAD, first guess at the structure, which DFT may not use (20 atoms): 11 s on 4 vCPUs (Intel Xeon).", "The learned potential PET-OMat, relaxations of the shaken end members, with the choice of their supercell (80 atoms): 26 s on 4 vCPUs (Intel Xeon).", "icet and the learned potential PET-OMat, search for a special quasirandom structure, and its relaxation to start DFT from (80 atoms): 31 s on 4 vCPUs (Intel Xeon).", "HSE06 single point with band energies (80 atoms, 8 k-points, bands at 1 k-point, spin-polarised): 3.0 min on 32 vCPUs (AMD EPYC).", "Together these used 6.9 vCPU-hours.", "Its runs, timed or not, include those on its pure end members."]}}